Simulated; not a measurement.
{"material": "amorphous Ge₃₁As₂₈Se₄₁", "nominal_atomic_percent": {"As": 28.0, "Ge": 31.0, "Se": 41.0}, "how_its_cells_were_made": "A learned potential (a NEP) cooled 6 melts of about 100 atoms (starting temperature 1200 K) at 0.7 K/ps, under 0.3 GPa, and another, PET-MAD, annealed them. VASP, in r²SCAN+rVV10 without spin, then relaxed each glass's atoms and volume at 0 K. The melts were cooled under a load, which was chosen to bring six trial glasses near their measured densities. So fast a quench leaves more disorder than a real glass has, and the composition may really crystallise or unmix.", "cell": "Number 2 of 6. One cell's values scatter about the glass's.", "atoms_in_the_cell": {"As": 28, "Ge": 31, "Se": 41}, "structure": {"method": "A learned potential's quench, last relaxed in r²SCAN+rVV10 by our DFT code.", "cubic_cell_side_angstrom": 14.001, "positions_angstrom": {"As": [[10.04, 1.13, 12.09], [8.87, 1.58, 5.7], [1.1, 8.52, 5.3], [0.11, 7.97, 7.47], [10.74, 9.4, 5.94], [4.96, 10.01, 3.33], [13.72, 12.66, 10.01], [7.26, 7.34, 2.27], [3.75, 13.56, 10.62], [7.93, 3.73, 2.86], [13.68, 6.76, 4.35], [1.66, 6.02, 0.9], [9.07, 4.02, 9.99], [1.98, 8.06, 11.01], [13.18, 5.92, 0.75], [8.55, 1.75, 1.52], [12.31, 9.92, 7.73], [4.47, 7.7, 13.87], [6.77, 8.52, 0.09], [9.48, 3.51, 12.46], [2.03, 4.45, 2.82], [12.57, 2.59, 9.63], [7.24, 10.1, 4.45], [6.8, 3.0, 9.92], [4.07, 7.82, 7.34], [9.19, 0.39, 7.95], [4.83, 5.2, 13.7], [2.75, 6.68, 5.63]], "Ge": [[3.73, 11.11, 10.37], [10.74, 9.0, 1.92], [1.43, 11.31, 2.97], [12.76, 7.69, 12.65], [1.15, 5.51, 7.18], [4.39, 4.77, 2.12], [6.99, 3.32, 12.31], [6.08, 10.69, 1.15], [4.41, 7.83, 11.4], [9.1, 5.48, 6.17], [10.34, 10.38, 12.93], [2.16, 8.68, 8.64], [0.58, 12.45, 6.31], [11.54, 7.13, 5.48], [13.05, 7.92, 2.27], [10.22, 1.87, 9.71], [10.4, 1.07, 2.99], [5.63, 13.49, 12.26], [10.84, 12.3, 7.8], [6.22, 0.6, 2.09], [12.48, 1.52, 11.83], [8.69, 8.93, 7.32], [13.71, 0.71, 8.63], [13.47, 2.51, 1.36], [7.14, 0.63, 9.37], [4.18, 5.72, 8.55], [7.88, 12.36, 3.79], [1.59, 1.77, 7.43], [3.5, 2.58, 8.95], [11.38, 8.75, 9.73], [13.97, 10.95, 14.0]], "Se": [[1.98, 0.4, 5.54], [1.34, 12.7, 1.09], [10.92, 2.56, 4.81], [3.53, 11.77, 4.13], [2.54, 4.77, 13.05], [6.34, 13.91, 4.6], [5.63, 9.69, 10.5], [12.17, 6.63, 10.5], [2.13, 10.27, 11.93], [4.87, 0.07, 8.54], [11.31, 12.67, 10.16], [13.48, 3.25, 13.08], [1.1, 9.23, 1.7], [7.97, 12.15, 1.38], [10.14, 12.97, 4.23], [11.61, 11.17, 1.02], [12.44, 4.27, 2.51], [5.55, 5.93, 10.48], [2.6, 10.98, 8.29], [7.08, 10.65, 6.79], [5.59, 3.0, 3.21], [0.05, 13.69, 12.13], [7.8, 5.33, 1.03], [5.61, 1.62, 13.33], [12.45, 9.98, 11.55], [13.5, 11.58, 4.23], [12.36, 0.46, 1.75], [9.02, 9.03, 9.68], [11.11, 5.69, 7.38], [7.81, 3.57, 6.58], [1.98, 5.1, 9.4], [7.4, 7.01, 6.79], [4.57, 11.99, 13.82], [7.55, 12.9, 11.0], [1.76, 2.22, 1.97], [5.15, 6.66, 3.35], [9.9, 6.19, 4.03], [0.26, 3.53, 6.31], [10.42, 7.9, 13.65], [4.5, 3.91, 7.09], [12.47, 13.9, 6.73]]}}, "density": {"method": "The volume that VASP's r²SCAN+rVV10 gave after the learned potential's quench.", "known_error": "It was about 4% under the measured density in 32 chalcogenide glasses and films.", "g_per_cm3": 4.59}, "thermal_conductivity": {"method": "Calculated by the harmonic theory of Allen and Feldman, in r²SCAN+rVV10 without spin, by our plane-wave PAW DFT code. That relaxed the cell's atoms again at its volume, to 0.003 eV/Å, and found its force constants by perturbation theory, at 300 eV and Γ. They were interpolated to 4×4×4 wavevectors. The long-ranged forces of the Born charges are left out in this cell, where the filled and empty levels at that k-point, which may be a defect's, lie within 0.5 eV, and the levels there are smeared by 0.05 eV. A mode's diffusivity sums its couplings to the others by the heat flux, and we gave that sum's delta function a Gaussian's standard deviation of 0.44 meV, which is four spacings of the lower half of the modes. The modes have Bose–Einstein statistics, and the structure is frozen at every temperature. Anharmonicity, the long free paths of sound waves, any electrons' heat and a film's interfaces are left out.", "known_error": "It usually reads low, and it failed its check on changes. For about 35 chalcogenide glasses and films at room temperature, it gave a median of about 0.75 of the measured value, and 0.6 to 1.15 for eight in ten. Most bulk selenides read about 0.7, as did Ge₂Sb₂Te₅, the best-measured film, while one laboratory's films and two Te-rich glasses mostly read high. It followed the changes among bulk Ge–Ga–Se glasses, but among like tellurides it did worse than assuming none. Other temperatures are unchecked, and many such glasses soften or crystallise below 600 K.", "at_300_k_w_per_m_k": 0.164, "along_x_y_and_z_at_300_k_w_per_m_k": [0.152, 0.185, 0.155], "by_temperature_w_per_m_k": {"100 K": 0.147, "150 K": 0.157, "200 K": 0.161, "250 K": 0.163, "300 K": 0.164, "400 K": 0.165, "500 K": 0.166, "600 K": 0.166}}, "run_times": ["r²SCAN+rVV10 relaxation, perturbation theory and Allen–Feldman sums in our DFT code (100 atoms): 1,047 s on 16 vCPUs (AMD EPYC)."]}